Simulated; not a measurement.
{"formula": "SrCaBiSbO6", "space_group": "P222", "property": "Mössbauer parameters", "of": {"nucleus": "121Sb"}, "method": {"name": "r²SCAN", "program": "dft", "known_error": "In our tests its isomer shifts missed 16 measured ones by 0.5 mm/s on average, and its quadrupole couplings missed 83 measured ones of various elements, three of them Sb's, by 10% in the median."}, "notes": ["The parameters are for atoms at rest. Velocities are for the γ ray of 37.13 keV. The coupling is eQVzz, for the ground level's tabulated quadrupole moment Q of −543 mb (Stone, IAEA, INDC(NDS)-0833, 2021).", "The isomer shift is against InSb, from the density at the nucleus by a straight line that is fitted to the measured shifts of 16 sites. In our tests that line put InSb itself at +0.47 mm/s, and not at zero. How well it ranks similar crystals hasn't been tested.", "Spin–orbit coupling is left out, which can move the gradients at and beside Bi and Sb. In our tests it moved some heavy elements' by next to nothing, and Bi's in Bi₂Se₃ by over half.", "The remaining notes are on the crystal's structure and ground state.", "With spin–orbit coupling a gap in r²SCAN is usually too narrow, so it needn't be nearer the real one than the gap without."], "caution": "The crystal's structure or ground state is in some doubt; see the notes after the results.", "values": {"sites": {"Sb": {"isomer_shift_mm_per_s": 7.79, "quadrupole_coupling_mm_per_s": -0.36, "Vzz_1e21_V_per_m2": 0.83, "asymmetry": 0.64, "Vzz_axis": "at 74° to its shortest bond (to O)"}}}, "structure": {"cell": {"a": 8.337, "b": 8.335, "c": 8.292}, "sites": [["Sr", "1a", 0, 0, 0], ["Sr", "1b", 0.5, 0, 0], ["Sr", "1d", 0, 0, 0.5], ["Sr", "1h", 0.5, 0.5, 0.5], ["Ca", "1c", 0, 0.5, 0], ["Ca", "1e", 0.5, 0.5, 0], ["Ca", "1f", 0.5, 0, 0.5], ["Ca", "1g", 0, 0.5, 0.5], ["Bi", "4u", 0.2501, 0.2544, 0.7489], ["Sb", "4u", 0.2487, 0.2557, 0.2508], ["O", "4u", 0.0174, 0.2273, 0.3042], ["O", "4u", 0.2224, 0.4846, 0.3172], ["O", "4u", 0.3098, 0.2023, 0.4783], ["O", "4u", 0.1927, 0.3051, 0.022], ["O", "4u", 0.2662, 0.0251, 0.1939], ["O", "4u", 0.4777, 0.2971, 0.1966]], "relaxed_in": "r²SCAN", "starting_structure": "a calculated one from the Materials Project"}, "ground_state": {"method": "r²SCAN", "program": "dft", "energy_above_hull_meV_per_atom": 69, "magnetic_order": "none"}, "notes_on_the_results": {"notes": ["By Löwdin's projections, Sb's valence shell holds 0.97 s and 1.80 p electrons, of which the p orbital along the axis of Vzz holds 0.60 electrons, and the two across it 0.60 each on average. These counts move charge from anions to cations, so they compare only between sites with like neighbours, and to about 0.03 electron. In our tests an imbalance of under 0.2 electron followed the gradient poorly. In a few test crystals an s electron was worth about −19 mm/s of shift, and a p electron +1.", "The remaining notes are on the crystal's structure and ground state.", "The crystal's relaxation moved far from the starting structure.", "Learned potentials relaxed some other structures of this formula and put them higher, and DFT didn't calculate them, so one may still be lower.", "The ground state's band edges weren't searched for again with spin–orbit coupling, so its gap with that may be too wide.", "Without spin–orbit coupling, a wide gap in r²SCAN of an oxide of Bi is typically within about 10% of the measured edge of absorption."]}, "run_times": {"this_property": ["r²SCAN single point with electric field gradients (40 atoms, 96 k-points): 24 s on 16 vCPUs (AMD EPYC).", "r²SCAN single point (40 atoms, 96 k-points): 29 s on 16 vCPUs (AMD EPYC).", "Together these used 14 vCPU-minutes."]}}